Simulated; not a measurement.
{"subject": "Diffusion of one Sb adatom on Ti(0001)", "series": ["Adatoms on Ti(0001), in which the adatom changes", "Sb adatoms on metals' close-packed faces, in which the substrate's metal changes"], "substrate": "The cell has Ti₆₄ and one adatom, in 11.60 × 11.60 Å at 60°, and is 22.2 Å high. It was cut from the hcp crystal (a = 2.901 Å in PBEsol, and r²SCAN+rVV10's c/a of 1.580), with close-packed rows along x, and its lowest 32 atoms are held. In PBEsol the slab's moments of over 0.3 μB are all parallel. The clean slab was relaxed in each semilocal method, also from one random shake, which found nothing lower by over 0.02 eV. No other reconstruction was tried, whatever the real face does.", "method": {"PBEsol": "Plane-wave PAW in the DFT code, with a cutoff of 420 eV (the middle of a smooth one), 3 × 3 k-points centred on Γ, Gaussian smearing of 0.15 eV extrapolated to zero, and a dipole correction. Spin is collinear, with a free moment. Each site and saddle is converged to 0.03 eV/Å on DFT's own forces, and each saddle's DFT curvature along its path is negative or nearly zero, unless a doubt says otherwise. Forces had an SCF tolerance of 1e-6 eV an atom, which is looser than the default. Each energy had the default, and the program's search for lower electronic states. In a magnetic slab that search keeps the order of the slab's moments.", "r²SCAN+rVV10": "Converged in the same way at its own lattice constant (+0.9%), with a cutoff of 450 eV. Its points began at PBEsol's, and it had no search of its own for other sites or paths.", "RPBE": "Converged in the same way at its own lattice constant (+2.3%), with a cutoff of 420 eV. PBEsol's points didn't give its barriers, so it had a search of its own, from those paths.", "search": "The learned potential PET-MAD-S v1.6.0, corrected to this case's 15 PBEsol points, proposed the structures. From 6 unlike places it found 1 site and traced 2 paths between sites, and 2 exchanges with one surface atom, of which DFT followed the lowest if it came within about 0.6 eV of the hops. Every energy here is DFT's, but which sites a saddle joins, and the stability of each point in other directions, rest on that corrected potential. An exchange that DFT didn't follow can still end far below the adatom's lowest site.", "left_out": "The energies have no zero-point or thermal part, and no spin–orbit coupling. The cell is neutral, and the surface has no defects but those named."}, "known_errors": ["Against 87 measured barriers on flat faces, mostly of metals, r²SCAN+rVV10's median error is 26% (0.08 eV), more often too high than too low, which misses our mark of 20%. Between cases that share an adatom or a substrate and differ by over 0.1 eV, it has the right order in 169 of 186 pairs, with a mean error of 47% of the mean difference. The measurements have errors too, and those of different laboratories sometimes differ severalfold. On the 67 that all three have, the median errors are 25% in r²SCAN+rVV10, 26% in PBEsol and 19% in RPBE.", "Against 26 measured adsorption energies of metal atoms, nearly all on metals, r²SCAN+rVV10's median error is 26% (0.53 eV; always guessing the measured median gives 15%), and it binds too strongly in 21. That misses our mark of 10%.", "A harder search from other starts, begun on another potential, was made for 24 random cases of this sort. It changed none of 31 barriers by over 0.03 eV, and 2 more had a value in only one of the searches. Rearranged structures are only met by chance, and it met one over 0.1 eV below the usual search's lowest in 1 of those cases. In one its lowest site was 1.6 eV (20%) higher.", "In 15 random cases on flat metals, two more layers with a finer k-mesh and more vacuum changed barriers by a mean of 0.01 eV (2% of their mean size) and at most 0.03 eV, and adsorption energies by a mean of 0.04 eV (1% or less of their mean size) and at most 0.14 eV. In 1 case the larger cell gave no barrier. In one more the two cells' lowest sites were unlike structures, 2.8 eV apart.", "In 11 random cases on flat metals, a wider cell changed barriers by a mean of 0.01 eV (3% of their mean size) and at most 0.07 eV, and adsorption energies by a mean of 0.04 eV (1% of their mean size) and at most 0.11 eV. In one more the two cells' lowest sites were unlike structures, 1.1 eV apart."], "meanings": "An adsorption energy is from the clean slab and the free atom, and is negative where the atom binds. A barrier for hopping is the highest saddle on the lowest route that was found from the adatom's lowest site to a copy of it, less that site's energy. A structure counts as rearranged, and not as a site, if an atom of the slab has left its place, or if the adatom lies over 2 Å below where it would touch the slab from above (by covalent radii).", "doubts": ["Some of these results are doubtful; see the notes after them."], "energies_eV": {"barrier for hopping, in the easiest direction": {"PBEsol": 0.087, "r²SCAN+rVV10": 0.1, "RPBE": 0.044}, "adsorption energy": {"PBEsol": -4.837, "r²SCAN+rVV10": -4.539, "RPBE": -3.954}}, "agreement_between_methods": ["The barrier for hopping spans 0.056 eV among these 3 methods, or 73% of their mean size.", "The adsorption energy spans 0.883 eV among these 3 methods, or 20% of their mean size.", "They agree on the sign of each energy that more than one of them gives."], "rates_per_second": {"about": "At 25, 100, 250 and 400 °C, for crossing one copy of that saddle from the site that its barrier counts from, by transition-state theory with no tunnelling or recrossing. Every method takes PBEsol's prefactors, which treat the adatom alone, on a held slab, as a quantum harmonic oscillator. The prefactors haven't been checked against measurements, and an error of 0.1 eV in a barrier changes a rate 49-fold at 25 °C and 5.6-fold at 400 °C.", "hopping, in the easiest direction": {"prefactor": "2.0e12, 2.0e12, 2.0e12, 2.0e12 (from vibrations of 1.7, 2.4 and 4.1 THz at the site, and 1.9 and 4.4 THz across the saddle)", "note": "The barrier is under 3 kT from 25 °C in RPBE, and from 100 °C in PBEsol, and from 250 °C in r²SCAN+rVV10. The motion is then no longer by separate hops, and the rate is only a scale.", "PBEsol": "6.7e10, 1.3e11, 2.9e11, 4.4e11", "r²SCAN+rVV10": "4.0e10, 8.8e10, 2.2e11, 3.5e11", "RPBE": "3.6e11, 5.0e11, 7.4e11, 9.3e11", "fastest_over_slowest": "8.8, 5.7, 3.5, 2.6"}}, "routes_in_PBEsol": {"barrier for hopping, in the easiest direction": "Routes of this height span the whole plane. On the corrected potential one of them has 2 moves, of 1.7 and 1.2 Å, and advances by (-1.5, 2.5) Å."}, "sites_and_saddles_in_PBEsol": {"lowest site": {"place": "a bridge", "nearest_neighbours_A": "2 Ti at 2.72, 1 Ti at 2.93, 1 Ti at 3.04", "height_over_the_clean_slab's_outermost_atom_A": 1.98, "most_displaced_atom_of_the_slab": "Ti, by 0.28 Å", "adatom's_Hirshfeld_moment_muB_along_the_top_layer's": 0.01, "change_in_the_work_function_eV": 0.07, "atoms_around_the_adatom_A": "Sb 0.00 0.00 0.00; Ti -0.97 1.31 -2.17; Ti 0.66 -1.51 -2.16; Ti 1.94 1.11 -1.89; Ti -2.12 -1.23 -1.80; Ti 0.62 3.65 -1.91; Ti 3.48 -1.31 -1.91"}, "saddle of the hop": {"energy_over_the_lowest_site_eV": 0.087, "place": "0.5 Å from an hcp hollow (above an atom of the second layer)", "nearest_neighbours_A": "1 Ti at 2.66, 2 Ti at 2.82", "height_over_the_clean_slab's_outermost_atom_A": 2.12, "most_displaced_atom_of_the_slab": "Ti, by 0.24 Å", "adatom's_Hirshfeld_moment_muB_along_the_top_layer's": 0.01, "change_in_the_work_function_eV": 0.08, "adatom's_rough_share_of_the_motion_along_the_path": 0.72, "atoms_around_the_adatom_A": "Sb 0.00 0.00 0.00; Ti 0.00 1.24 -2.36; Ti -1.39 -1.34 -2.06; Ti 1.39 -1.34 -2.06; Ti 2.83 1.20 -2.02; Ti -2.83 1.21 -2.02"}}, "in_the_other_searches": {"RPBE": {"lowest site": {"place": "an hcp hollow (above an atom of the second layer)", "nearest_neighbours_A": "3 Ti at 2.81", "size_of_the_adatom's_moment_muB": 0.03}, "saddle of the easiest hop": {"place": "0.4 Å from an fcc hollow (above no atom of the second layer)", "nearest_neighbours_A": "1 Ti at 2.73, 1 Ti at 2.87, 1 Ti at 2.88", "size_of_the_adatom's_moment_muB": 0.01}}}, "clean_surface": {"work_function_eV": {"PBEsol": 4.47, "r²SCAN+rVV10": 4.04, "RPBE": 4.0}, "top_layer's_d_band_centre_from_the_Fermi_level_eV": {"PBEsol": {"Ti": 1.05}}, "largest_Hirshfeld_moment_of_an_atom_muB": {"PBEsol": 0.77, "r²SCAN+rVV10": 1.68, "RPBE": 1.19}}, "free_atom": {"moment_muB": {"PBEsol": 3.0, "r²SCAN+rVV10": 3.0, "RPBE": 3.0}}, "notes_on_the_results": {"doubts": ["For the lowest site, saddle of the hop and clean slab, the program warned in PBEsol that it couldn't confirm the electronic state as the lowest."]}, "run_times": ["r²SCAN+rVV10 relaxation of a bulk metal in the DFT code (2 atoms): 12 s on 8 vCPUs (AMD EPYC).", "r²SCAN+rVV10 relaxation of a clean slab (64 atoms): 1,138 s on 16 vCPUs (AMD EPYC).", "PBEsol relaxation of a bulk metal in the DFT code (2 atoms): 9 s on 8 vCPUs (AMD EPYC).", "PBEsol relaxation of a clean slab, 2 runs (64 atoms): 132 to 874 s each on 16 vCPUs (AMD EPYC).", "search for sites and paths on the learned potential PET-MAD-S v1.6.0 (65 atoms): 374 s on 8 vCPUs (Intel Xeon).", "PBEsol single points that steer the search in the DFT code, 3 runs (65 atoms): 147 to 356 s each on 16 vCPUs (AMD EPYC, Intel Xeon).", "search for sites and paths on the learned potential PET-MAD-S v1.6.0, corrected to the DFT points so far, 4 runs (65 atoms): 137 to 498 s each on 8 vCPUs (AMD EPYC, Intel Xeon).", "PBEsol points that settle a minimum, and its search for lower states, in the DFT code (65 atoms): 4,427 s on 16 vCPUs (Intel Xeon).", "PBEsol points that settle a saddle, and its search for lower states, in the DFT code, 2 runs (65 atoms): 1,305 to 1,369 s each on 16 vCPUs (AMD EPYC).", "PBEsol single point of a clean slab, with the search for lower states, in the DFT code (64 atoms): 888 s on 16 vCPUs (AMD EPYC).", "PBEsol states of a free atom in the DFT code (1 atoms): 12 s on 8 vCPUs (AMD EPYC).", "PBEsol single points for the adatom's vibrations in the DFT code, 2 runs (65 atoms): 255 to 380 s each on 16 vCPUs (AMD EPYC, Intel Xeon).", "r²SCAN+rVV10 single point of a clean slab, with the search for lower states, in the DFT code (64 atoms): 332 s on 16 vCPUs (AMD EPYC).", "r²SCAN+rVV10 states of a free atom in the DFT code (1 atoms): 40 s on 8 vCPUs (AMD EPYC).", "r²SCAN+rVV10 points that settle a minimum, and its search for lower states, in the DFT code (65 atoms): 687 s on 16 vCPUs (AMD EPYC).", "r²SCAN+rVV10 points that settle a saddle, and its search for lower states, in the DFT code, 2 runs (65 atoms): 631 to 1,585 s each on 16 vCPUs (AMD EPYC, Intel Xeon).", "RPBE relaxation of a bulk metal in the DFT code (2 atoms): 9 s on 8 vCPUs (AMD EPYC).", "RPBE relaxation of a clean slab, 2 runs (64 atoms): 93 to 278 s each on 16 vCPUs (AMD EPYC).", "RPBE single point of a clean slab, with the search for lower states, in the DFT code (64 atoms): 273 s on 16 vCPUs (AMD EPYC).", "RPBE states of a free atom in the DFT code (1 atoms): 14 s on 8 vCPUs (AMD EPYC).", "RPBE points that settle a minimum, and its search for lower states, in the DFT code, 2 runs (65 atoms): 274 to 708 s each on 16 vCPUs (AMD EPYC).", "RPBE points that settle a saddle, and its search for lower states, in the DFT code, 2 runs (65 atoms): 488 to 818 s each on 16 vCPUs (AMD EPYC).", "RPBE single points that steer the search in the DFT code (65 atoms): 103 s on 16 vCPUs (Intel Xeon)."]}